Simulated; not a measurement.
{"formula": "Ba2SrCrN4", "space_group": "Pmmn", "property": "electric field gradients and quadrupole couplings", "method": {"name": "r²SCAN", "program": "dft", "known_error": "In our tests on 74 crystals, 83 quadrupole couplings of various elements lay typically 10% from the measured ones, and within 25% four times in five, though small ones can be far off."}, "notes": ["The gradients are for atoms at rest. Vzz is the tensor's principal value of largest size. A coupling is the size of eQVzz/h, for the isotope's tabulated quadrupole moment Q (Stone, IAEA, INDC(NDS)-0833, 2021). A site's number counts its element's sites in the structure's order.", "The remaining notes are on the crystal's structure and ground state.", "The gap in r²SCAN is typically 20 to 30% too narrow, by our tests."], "caution": "Some of these results are doubtful; see the notes after them.", "structure": {"origin_choice": 2, "cell": {"a": 5.898, "b": 8.102, "c": 6.144}, "sites": [["Ba", "4e", 0.25, 0.0074, 0.2151], ["Sr", "2a", 0.25, 0.25, 0.7191], ["Cr", "2b", 0.25, 0.75, 0.8018], ["N", "4e", 0.25, 0.5684, 0.653], ["N", "4f", 0.5152, 0.25, 0.0228]], "relaxed_in": "r²SCAN", "starting_structure": "a calculated one from the Alexandria database"}, "values": {"sites": {"Ba": {"Vzz_1e21_V_per_m2": 10.0, "asymmetry": 0.48, "isotope": "137Ba", "quadrupole_coupling_size_MHz": 57.3, "highest_NQR_line_MHz": 29.7}, "Sr": {"Vzz_1e21_V_per_m2": -10.5, "asymmetry": 0.2, "isotope": "87Sr", "quadrupole_coupling_size_MHz": 77.6, "highest_NQR_line_MHz": 12.9}, "Cr": {"Vzz_1e21_V_per_m2": -3.18, "asymmetry": 0.37, "isotope": "53Cr", "quadrupole_coupling_size_MHz": 11.5, "highest_NQR_line_MHz": 5.89}, "N1": {"Vzz_1e21_V_per_m2": 1.83, "asymmetry": 0.85, "Vzz_axis": "along a", "isotope": "14N", "quadrupole_coupling_size_MHz": 0.903, "highest_NQR_line_MHz": 0.87}, "N2": {"Vzz_1e21_V_per_m2": 1.14, "asymmetry": 0.43, "Vzz_axis": "at 85° to its shortest bond (to Cr)", "isotope": "14N", "quadrupole_coupling_size_MHz": 0.564, "highest_NQR_line_MHz": 0.484}}}, "ground_state": {"method": "r²SCAN", "program": "dft", "energy_above_hull_meV_per_atom": 91, "magnetic_order": "none"}, "notes_on_the_results": {"notes": ["By Löwdin's projections, N1's p orbital along the axis of Vzz holds 1.33 electrons, and the two across it 1.37 each on average; N2's p orbital along the axis of Vzz holds 1.35 electrons, and the two across it 1.37 each on average. These counts move charge from anions to cations, so they compare only between sites with like neighbours, and to about 0.03 electron. In our tests an imbalance of under 0.2 electron followed the gradient poorly.", "Where the asymmetry is near 1, Vzz's sign and axis say little."]}, "run_times": {"this_property": ["r²SCAN single point with electric field gradients (16 atoms, 144 k-points): 21 s on 4 vCPUs (AMD EPYC).", "r²SCAN single point (16 atoms, 144 k-points): 26 s on 4 vCPUs (AMD EPYC).", "Together these used 3.1 vCPU-minutes."]}}